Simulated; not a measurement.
{"material": "La₀.₅Bi₀.₅Al₀.₅Lu₀.₅O₃/KTa₀.₇₅Nb₀.₂₅O₃ on SrTiO₃(001)", "family": "junctions of perovskite oxides", "design": {"substrate": "SrTiO3", "face": "001", "first": "La0.5Bi0.5Al0.5Lu0.5O3", "second": "KTa0.75Nb0.25O3"}, "junction": "La₀.₅Bi₀.₅Al₀.₅Lu₀.₅O₃/KTa₀.₇₅Nb₀.₂₅O₃ on SrTiO₃(001)", "structure": "perovskite", "substrate": "SrTiO₃", "face": "(001)", "method": {"program": "dft", "version": "0.2.0 for most permittivities and relaxations of superlattices", "settings": "PAW at 520 eV. Each layer is relaxed in r²SCAN as a strained bulk crystal. Its band edges are those of a dielectric-dependent hybrid, which is PBE0 with its share of exact exchange set once to the inverse of the layer's electronic permittivity in r²SCAN. r²SCAN adds the shifts from a finer k-mesh and from spin–orbit coupling. The potentials at the atoms of an r²SCAN superlattice line up the two layers, whose middles are held while the interfaces relax, and the barriers are the mean of its two interfaces'."}, "check_against_measurements": {"summary": "The barrier for holes was compared with five measured junctions (Schafranek et al., 2011; Treske et al., 2015; Baniecki et al., 2017; Kim et al., 2019; Hoffmann et al., 2026), which are too few for a verdict. Two of the five are photoemission values that their authors think 0.3 and 0.4 eV too small, and two more junctions were left out since laboratories disagree. Its mean error was 0.58 eV in a value, more than the measured values' mean size of 0.34 eV, and 0.43 eV in a change between two junctions, which beats predicting no change (0.73 eV) only through one of the five. Two barriers calculated as 1.1 eV were measured as 0.16 and 0.30 eV, and one calculated as −0.54 eV as 0.15 eV. HSE06, which hadn't been chosen beforehand, did better on the same five, with 0.37 eV in a value and 0.16 eV in a change. The barrier for electrons did worse than predicting no change, with a mean error of 1.2 eV on six junctions, whose values were derived from valence offsets and gaps, or from tunnelling fits that their authors call underestimates (Kim et al., 2017 and 2019; Cho et al., 2021). Alloys and the gaps are unchecked.", "properties": {"barrier for holes": {"bar": "missed, with too few cases, an error in a change of 0.43 eV, against a bar of 0.35 and 0.73 for predicting no change, and an error in a value of 0.58 eV, against a bar of 0.17", "least_change_taken_as_resolved": "0.75 eV"}}, "failed": {"barrier for electrons": "an error in a change of 0.83 eV, against a bar of 0.13 and 0.27 for predicting no change"}}, "warnings": "An alloy is one small ordered cell, the interfaces are undoped, and the atoms don't vibrate. Whether a layer could be grown, or would relax its strain, separate or take another structure, is untested. Each bulk layer keeps a centre of inversion, so a ferroelectric is calculated unpolarised. The superlattice's free planes can polarise. In five junctions with a titanate, barring their moves in the plane changed the r²SCAN line-up by up to 0.05 eV. Relaxed in the DFT code's r²SCAN, eleven alloys' lattice constants lay from 0.1% below to 0.8% above the interpolated ones, so an alloy's strains can be out by that much. Two B cations in equal amounts are in rock-salt order, whose gap may be far from a random alloy's. The layers share an AO plane at one interface and a BO₂ plane at the other, and the barriers are the mean of the two. Those planes leave no charge even where the cations' valences differ, so any electron gas is left out.", "definitions": "The barrier for electrons is the second layer's conduction edge less the first's, and that for holes is the first's valence edge less the second's. Of the four methods, the last is the result, and the only one that the check against measurements speaks of. The substrate only sets the lattice in the plane. Strain is positive under tension, against a lattice that in an alloy is interpolated linearly between calculated ones.", "barriers_from_the_first_layer_into_the_second_eV": {"r²SCAN": {"electrons": -1.949, "holes": 1.005}, "HSE06": {"electrons": -1.881, "holes": 1.197}, "dielectric-dependent hybrid": {"electrons": -1.868, "holes": 1.176}, "that hybrid with spin–orbit coupling": {"electrons": -1.284, "holes": 1.185}}, "calculated_alignment": "staggered (type II)", "layers": [{"material": "La₀.₅Bi₀.₅Al₀.₅Lu₀.₅O₃", "is_an_ordered_model_of_an_alloy": true, "strains_along_the_cell_vectors_in_the_plane_percent": [-1.85, -1.85], "principal_strains_in_the_plane_percent": [-1.85, -1.85], "strain_along_the_growth_percent": 2.32, "mean_bonds_A": {"Al–O": 1.924, "Lu–O": 2.178}, "mean_B_O_B_angles_degrees": {"in the plane": 148.7, "across the plane": 152.1}, "electronic_permittivity_r2scan": 5.17, "share_of_exact_exchange": 0.194, "orbitals_of_the_edges_r2scan": {"valence": {"O 2p": 0.791, "Lu 4f": 0.017, "La 4f": 0.008, "Bi 6s": 0.162, "Bi 6p": 0.006}, "conduction": {"O 2s": 0.062, "O 2p": 0.152, "Al 3s": 0.006, "Al 3p": 0.01, "Lu 5d": 0.06, "La 5d": 0.044, "La 4f": 0.024, "Bi 6s": 0.005, "Bi 6p": 0.63}}, "gap_eV": {"r²SCAN": 3.327, "HSE06": 3.992, "dielectric-dependent hybrid": 4.297, "that hybrid with spin–orbit coupling": 3.65}, "structure_before_relaxing_A": {"symbols": ["O", "O", "O", "O", "O", "O", "O", "O", "O", "O", "O", "O", "Al", "Lu", "Lu", "Al", "La", "Bi", "La", "Bi"], "cell": [[5.524, 0.0, 0.0], [0.0, 5.524, 0.0], [0.0, 0.0, 8.048571]], "positions": [[1.2429, 1.5191, -0.201219], [4.0049, 1.2429, 0.201219], [1.5191, 4.2811, -0.201219], [4.2811, 4.0049, 0.201219], [0.276193, 0.0, 2.012143], [2.485807, 2.762, 2.012143], [1.2429, 1.5191, 4.225504], [4.0049, 1.2429, 3.823066], [1.5191, 4.2811, 4.225504], [4.2811, 4.0049, 3.823066], [-0.276193, 0.0, 6.036428], [3.038193, 2.762, 6.036428], [0.0, 0.0, 0.0], [2.762, 2.762, 0.0], [0.0, 0.0, 4.024285], [2.762, 2.762, 4.024285], [2.762, 0.0, 2.012143], [0.0, 2.762, 2.012143], [2.762, 0.0, 6.036428], [0.0, 2.762, 6.036428]]}, "structure_after_relaxing_A": {"symbols": ["O", "O", "O", "O", "O", "O", "O", "O", "O", "O", "O", "O", "Al", "Lu", "Lu", "Al", "La", "Bi", "La", "Bi"], "cell": [[5.524, 0.0, 0.0], [0.0, 5.524, 0.0], [0.082896, 0.052041, 8.143608]], "positions": [[1.080297, 1.621888, 7.730815], [3.963764, 1.013915, 0.31009], [1.643132, 4.562125, 7.833518], [4.526599, 3.954152, 0.412794], [0.463196, 0.151574, 1.912074], [2.244212, 2.839377, 2.152644], [1.289128, 1.74205, 4.549947], [3.785054, 1.214283, 3.761462], [1.821842, 4.361758, 4.382147], [4.317769, 3.83399, 3.593661], [5.1437, -0.099534, 6.231535], [3.362684, 2.736663, 5.990965], [-0.0, 0.0, -0.0], [2.762, 2.762, -0.0], [0.041448, 0.02602, 4.071804], [2.803448, 2.78802, 4.071804], [2.836048, -0.170055, 2.052498], [-0.034172, 2.60067, 2.002572], [2.770848, 0.222096, 6.091111], [0.117068, 2.975371, 6.141036]]}}, {"material": "KTa₀.₇₅Nb₀.₂₅O₃", "is_an_ordered_model_of_an_alloy": true, "strains_along_the_cell_vectors_in_the_plane_percent": [-2.14, -2.14], "principal_strains_in_the_plane_percent": [-2.14, -2.14], "strain_along_the_growth_percent": 0.83, "mean_bonds_A": {"Ta–O": 1.972, "Nb–O": 1.974}, "mean_B_O_B_angles_degrees": {"in the plane": 180.0, "across the plane": 180.0}, "electronic_permittivity_r2scan": 5.04, "share_of_exact_exchange": 0.198, "orbitals_of_the_edges_r2scan": {"valence": {"O 2p": 0.999}, "conduction": {"Ta 5d": 0.446, "Nb 4d": 0.549}}, "gap_eV": {"r²SCAN": 2.383, "HSE06": 3.308, "dielectric-dependent hybrid": 3.605, "that hybrid with spin–orbit coupling": 3.551}, "structure_before_relaxing_A": {"symbols": ["O", "O", "O", "O", "O", "O", "O", "O", "O", "O", "O", "O", "Ta", "Ta", "Ta", "Nb", "K", "K", "K", "K"], "cell": [[5.524, 0.0, 0.0], [0.0, 5.524, 0.0], [0.0, 0.0, 8.087463]], "positions": [[1.2429, 1.5191, -0.202193], [4.0049, 1.2429, 0.202193], [1.5191, 4.2811, -0.202193], [4.2811, 4.0049, 0.202193], [0.276192, 0.0, 2.021866], [2.485808, 2.762, 2.021866], [1.2429, 1.5191, 4.245924], [4.0049, 1.2429, 3.841539], [1.5191, 4.2811, 4.245924], [4.2811, 4.0049, 3.841539], [-0.276192, 0.0, 6.065597], [3.038192, 2.762, 6.065597], [0.0, 0.0, 0.0], [2.762, 2.762, 0.0], [0.0, 0.0, 4.043731], [2.762, 2.762, 4.043731], [2.762, 0.0, 2.021866], [0.0, 2.762, 2.021866], [2.762, 0.0, 6.065597], [0.0, 2.762, 6.065597]]}, "structure_after_relaxing_A": {"symbols": ["O", "O", "O", "O", "O", "O", "O", "O", "O", "O", "O", "O", "Ta", "Ta", "Ta", "Nb", "K", "K", "K", "K"], "cell": [[5.524, 0.0, 0.0], [0.0, 5.524, 0.0], [-4.2e-05, 4.8e-05, 8.049216]], "positions": [[1.380094, 1.380867, 8.049212], [4.143179, 1.380135, 1e-05], [1.380778, 4.143913, 8.049207], [4.143863, 4.143181, 5e-06], [3.1e-05, 4e-05, 2.013928], [2.762002, 2.762032, 2.008677], [1.380877, 1.381734, 4.024612], [4.142267, 1.380922, 4.024595], [1.381691, 4.143126, 4.024621], [4.143081, 4.142313, 4.024604], [5.523926, 7e-06, 6.035288], [2.761956, 2.762016, 6.04054], [0.0, -0.0, -0.0], [2.762, 2.762, -0.0], [-2.1e-05, 2.4e-05, 4.024608], [2.761979, 2.762024, 4.024608], [2.762012, 1.3e-05, 2.014797], [9e-06, 2.762027, 2.014794], [2.761946, 3.5e-05, 6.03442], [-5.1e-05, 2.762021, 6.034422]]}}], "superlattice": {"thicknesses_A": {"KTa₀.₇₅Nb₀.₂₅O₃": 22.1, "La₀.₅Bi₀.₅Al₀.₅Lu₀.₅O₃": 26.5}, "atoms_held": [1, 3, 6, 8, 11, 14, 17, 20, 23, 26, 29, 31, 34, 36, 39, 42, 45, 48, 51, 53, 56, 59, 63, 66, 70, 73, 76, 79, 82, 85, 89, 92, 95, 98, 102, 105, 108, 111, 115, 118], "structure_before_relaxing_A": {"symbols": ["O", "O", "O", "O", "O", "O", "O", "O", "O", "O", "O", "O", "O", "O", "O", "O", "O", "O", "O", "O", "O", "O", "O", "O", "O", "O", "O", "O", "O", "O", "O", "O", "O", "Ta", "Ta", "Ta", "Ta", "Ta", "Ta", "Ta", "Ta", "Nb", "Nb", "Nb", "K", "K", "K", "K", "K", "K", "K", "K", "K", "K", "K", "O", "O", "O", "O", "O", "O", "O", "O", "O", "O", "O", "O", "O", "O", "O", "O", "O", "O", "O", "O", "O", "O", "O", "O", "O", "O", "O", "O", "O", "O", "O", "O", "O", "O", "O", "O", "O", "O", "O", "Al", "Al", "Al", "Lu", "Lu", "Lu", "Lu", "Lu", "Lu", "Lu", "Al", "Al", "Al", "La", "La", "La", "Bi", "Bi", "Bi", "La", "La", "La", "La", "Bi", "Bi", "Bi"], "cell": [[5.524, 0.0, 0.0], [0.0, 5.524, 0.0], [0.269296, 0.169265, 48.60207]], "positions": [[1.380136, 1.380819, -4e-06], [1.380094, 1.380867, 8.049212], [1.380052, 1.380915, 16.098428], [4.143137, 1.380183, 8.049226], [4.143095, 1.380231, 16.098442], [1.650117, 4.31313, 48.602061], [1.380778, 4.143913, 8.049207], [1.380736, 4.143961, 16.098423], [4.143821, 4.143229, 8.049221], [4.143779, 4.143277, 16.098437], [5.524031, 5.52404, 2.013928], [5.523989, 5.524088, 10.063144], [5.523947, 5.524136, 18.11236], [2.762002, 2.762032, 2.008677], [2.76196, 2.76208, 10.057893], [2.761918, 2.762128, 18.107109], [1.380877, 1.381734, 4.024612], [1.380835, 1.381782, 12.073828], [1.380793, 1.38183, 20.123044], [4.142267, 1.380922, 4.024595], [4.142225, 1.38097, 12.073811], [4.142183, 1.381018, 20.123027], [1.381691, 4.143126, 4.024621], [1.381649, 4.143174, 12.073837], [1.381607, 4.143222, 20.123053], [4.143081, 4.142313, 4.024604], [4.143039, 4.142361, 12.07382], [4.142997, 4.142409, 20.123036], [5.523926, 5.524007, 6.035288], [5.523884, 5.524055, 14.084504], [2.761956, 2.762016, 6.04054], [2.761914, 2.762064, 14.089756], [2.761872, 2.762112, 22.138972], [0.0, 0.0, -0.0], [5.523958, 5.524048, 8.049216], [5.523916, 5.524096, 16.098432], [2.761958, 2.762048, 8.049216], [2.761916, 2.762096, 16.098432], [5.523979, 5.524024, 4.024608], [5.523937, 5.524072, 12.073824], [5.523895, 5.52412, 20.12304], [2.761979, 2.762024, 4.024608], [2.761937, 2.762072, 12.073824], [2.761895, 2.76212, 20.12304], [2.762012, 5.524013, 2.014797], [2.76197, 5.524061, 10.064013], [2.761928, 5.524109, 18.113229], [5.524009, 2.762027, 2.014794], [5.523967, 2.762075, 10.06401], [5.523925, 2.762123, 18.113226], [2.761946, 5.524035, 6.03442], [2.761904, 5.524083, 14.083636], [5.523949, 2.762021, 6.034422], [5.523907, 2.762069, 14.083638], [5.523865, 2.762117, 22.132854], [1.018009, 1.58299, 23.758453], [1.100905, 1.635031, 31.902061], [1.183801, 1.687072, 40.045669], [3.984372, 1.027058, 24.481336], [4.067268, 1.079099, 32.624944], [4.150164, 1.13114, 40.768552], [3.963764, 1.013915, 0.31009], [1.580844, 4.523227, 23.861156], [1.66374, 4.575268, 32.004764], [1.746636, 4.627309, 40.148372], [4.547207, 3.967295, 24.58404], [4.630103, 4.019336, 32.727648], [4.712999, 4.071377, 40.871256], [4.526599, 3.954152, 0.412794], [0.483804, 0.164717, 26.08332], [0.5667, 0.216758, 34.226928], [0.649596, 0.268799, 42.370536], [2.26482, 2.85252, 26.32389], [2.347716, 2.904561, 34.467498], [2.430612, 2.956602, 42.611106], [1.309736, 1.755193, 28.721193], [1.392632, 1.807234, 36.864801], [1.475528, 1.859275, 45.008409], [3.805662, 1.227426, 27.932708], [3.888558, 1.279467, 36.076316], [3.971454, 1.331508, 44.219924], [1.84245, 4.374901, 28.553393], [1.925346, 4.426942, 36.697001], [2.008242, 4.478983, 44.840609], [4.338377, 3.847133, 27.764907], [4.421273, 3.899174, 35.908515], [4.504169, 3.951215, 44.052123], [5.081412, 5.385568, 22.259173], [5.164308, 5.437609, 30.402781], [5.247204, 5.48965, 38.546389], [5.3301, 5.541691, 46.689997], [3.383292, 2.749806, 30.162211], [3.466188, 2.801847, 38.305819], [3.549084, 2.853888, 46.449427], [5.544608, 5.537143, 24.171246], [5.627504, 5.589184, 32.314854], [5.7104, 5.641225, 40.458462], [2.782608, 2.775143, 24.171246], [2.865504, 2.827184, 32.314854], [2.9484, 2.879225, 40.458462], [2.762, 2.762, -0.0], [5.586056, 5.563163, 28.24305], [5.668952, 5.615204, 36.386658], [5.751848, 5.667245, 44.530266], [2.824056, 2.801163, 28.24305], [2.906952, 2.853204, 36.386658], [2.989848, 2.905245, 44.530266], [2.856656, 5.367088, 26.223744], [2.939552, 5.419129, 34.367352], [3.022448, 5.47117, 42.51096], [5.510436, 2.613813, 26.173818], [5.593332, 2.665854, 34.317426], [5.676228, 2.717895, 42.461034], [2.70856, 0.183198, 22.118749], [2.791456, 0.235239, 30.262357], [2.874352, 0.28728, 38.405965], [2.957248, 0.339321, 46.549573], [5.661676, 2.988514, 30.312282], [0.220572, 3.040555, 38.45589], [0.303468, 3.092596, 46.599498]]}, "structure_after_relaxing_A": {"symbols": ["O", "O", "O", "O", "O", "O", "O", "O", "O", "O", "O", "O", "O", "O", "O", "O", "O", "O", "O", "O", "O", "O", "O", "O", "O", "O", "O", "O", "O", "O", "O", "O", "O", "Ta", "Ta", "Ta", "Ta", "Ta", "Ta", "Ta", "Ta", "Nb", "Nb", "Nb", "K", "K", "K", "K", "K", "K", "K", "K", "K", "K", "K", "O", "O", "O", "O", "O", "O", "O", "O", "O", "O", "O", "O", "O", "O", "O", "O", "O", "O", "O", "O", "O", "O", "O", "O", "O", "O", "O", "O", "O", "O", "O", "O", "O", "O", "O", "O", "O", "O", "O", "Al", "Al", "Al", "Lu", "Lu", "Lu", "Lu", "Lu", "Lu", "Lu", "Al", "Al", "Al", "La", "La", "La", "Bi", "Bi", "Bi", "La", "La", "La", "La", "Bi", "Bi", "Bi"], "cell": [[5.524, 0.0, 0.0], [0.0, 5.524, 0.0], [0.269296, 0.169265, 48.60207]], "positions": [[1.25951, 1.728161, 48.098545], [1.380094, 1.380867, 8.049212], [1.372582, 1.380001, 16.084593], [4.143137, 1.380183, 8.049226], [4.134466, 1.364052, 16.099706], [1.850061, 4.67931, 48.20271], [1.380778, 4.143913, 8.049207], [1.38823, 4.139717, 16.077542], [4.143821, 4.143229, 8.049221], [4.149149, 4.125179, 16.106011], [5.590128, 5.538301, 1.984025], [5.523989, 5.524088, 10.063144], [5.55692, 5.496323, 18.103875], [2.674718, 2.756531, 2.136198], [2.76196, 2.76208, 10.057893], [2.725797, 2.735193, 18.095743], [1.371798, 1.356321, 4.091033], [1.380835, 1.381782, 12.073828], [1.571831, 1.147204, 20.256886], [4.14937, 1.372948, 4.03863], [4.142225, 1.38097, 12.073811], [4.29496, 1.495398, 20.038876], [1.353993, 4.133963, 4.087144], [1.381649, 4.143174, 12.073837], [1.238249, 3.968278, 20.175072], [4.13296, 4.152137, 4.029562], [4.143039, 4.142361, 12.07382], [3.9401, 4.310909, 20.114245], [5.504011, 5.518855, 6.049406], [5.523884, 5.524055, 14.084504], [2.767044, 2.761086, 6.076371], [2.761914, 2.762064, 14.089756], [2.904539, 2.682694, 22.030275], [-0.080441, -0.009975, 0.042464], [5.523958, 5.524048, 8.049216], [5.527388, 5.517475, 16.106435], [2.761958, 2.762048, 8.049216], [2.760874, 2.755574, 16.075205], [5.521708, 5.507169, 4.091891], [5.523937, 5.524072, 12.073824], [5.518285, 5.503159, 20.155936], [2.750958, 2.742946, 4.033312], [2.761937, 2.762072, 12.073824], [2.779746, 2.74858, 20.095901], [2.743235, 5.492537, 2.103795], [2.76197, 5.524061, 10.064013], [2.762174, 5.516963, 18.071749], [5.502342, 2.729577, 2.107858], [5.523967, 2.762075, 10.06401], [5.525634, 2.754508, 18.071458], [2.758618, 5.51733, 6.059195], [2.761904, 5.524083, 14.083636], [5.518417, 2.755644, 6.059589], [5.523907, 2.762069, 14.083638], [5.5712, 2.727304, 22.273902], [1.225438, 1.336386, 24.12307], [1.100905, 1.635031, 31.902061], [1.186968, 1.68575, 40.026335], [4.044737, 0.918701, 24.294346], [4.067268, 1.079099, 32.624944], [4.147866, 1.132676, 40.728656], [3.804529, 0.936232, -0.035601], [1.609927, 4.400307, 23.905307], [1.66374, 4.575268, 32.004764], [1.741621, 4.618519, 40.119607], [4.519686, 3.961659, 24.501368], [4.630103, 4.019336, 32.727648], [4.707875, 4.071644, 40.836057], [4.587502, 3.778986, -0.035995], [0.430262, -0.278334, 26.154619], [0.5667, 0.216758, 34.226928], [0.644553, 0.262948, 42.281255], [2.377682, 2.921878, 26.378302], [2.347716, 2.904561, 34.467498], [2.445209, 2.959842, 42.550211], [1.318153, 1.789129, 28.721596], [1.392632, 1.807234, 36.864801], [1.475388, 1.842183, 44.860989], [3.770779, 1.215567, 27.956502], [3.888558, 1.279467, 36.076316], [3.973168, 1.336509, 44.148727], [1.817313, 4.390274, 28.591055], [1.925346, 4.426942, 36.697001], [1.999376, 4.490563, 44.708346], [4.352177, 3.872897, 27.870831], [4.421273, 3.899174, 35.908515], [4.51607, 3.935261, 44.019962], [5.358922, 5.467239, 22.086124], [5.164769, 5.436162, 30.417881], [5.247204, 5.48965, 38.546389], [5.362643, 5.514191, 46.525611], [3.385446, 2.760715, 30.177667], [3.466188, 2.801847, 38.305819], [3.481545, 2.869799, 46.349259], [5.624994, 5.463901, 24.229364], [5.627504, 5.589184, 32.314854], [5.705571, 5.641074, 40.416026], [2.797767, 2.679445, 24.242246], [2.865504, 2.827184, 32.314854], [2.951592, 2.878633, 40.423015], [2.719057, 2.780494, -0.000452], [5.576416, 5.658427, 28.289408], [5.668952, 5.615204, 36.386658], [5.757835, 5.686118, 44.393866], [2.84159, 2.826383, 28.277198], [2.906952, 2.853204, 36.386658], [2.956314, 2.907296, 44.438357], [2.858625, 5.41373, 26.203681], [2.939552, 5.419129, 34.367352], [3.012481, 5.471648, 42.447024], [5.593352, 2.990048, 26.218732], [5.593332, 2.665854, 34.317426], [5.686297, 2.723559, 42.409387], [2.775095, 0.02149, 22.324187], [2.785577, 0.249567, 30.269307], [2.874352, 0.28728, 38.405965], [2.919171, 0.374842, 46.40393], [5.665387, 3.047211, 30.31983], [0.220572, 3.040555, 38.45589], [0.14865, 3.153689, 46.461949]]}}, "run_times": ["r²SCAN relaxation of a strained layer in the DFT code, 4 runs (20 atoms): 35 to 119 s each on 16 vCPUs (AMD EPYC, Intel Xeon).", "r²SCAN bands and permittivity of a strained layer in the DFT code (20 atoms): 476 s on 16 vCPUs (Intel Xeon).", "r²SCAN, HSE06, dielectric-dependent hybrid and spin–orbit levels of a strained layer in the DFT code, 2 runs (20 atoms): 100 to 292 s each on 16 vCPUs (AMD EPYC, Intel Xeon).", "r²SCAN bands and permittivity of a strained layer in the DFT code (20 atoms): 304 s on 16 vCPUs (AMD EPYC).", "r²SCAN relaxation of the superlattice (120 atoms): 596 s on 16 vCPUs (AMD EPYC)."]}